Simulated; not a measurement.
{"formula": "Ca2MgV2O8·2H2O", "space_group": "P-1", "property": "relaxed structure and formation energy", "method": {"name": "r²SCAN", "program": "dft", "known_error": "On oxides and halides in our tests, it missed measured formation enthalpies by 0.07 eV per atom and volumes by 1% on average. Its competing phases and elements may have used any of our builds. Put on one zero, their energies agreed within 0.13 meV per atom in nine of ten, but about one magnetic run in fifty ended in another state."}, "notes": ["A learned potential took the relaxation's first steps, and DFT finished it. No distortion of lower symmetry was looked for, except any that an order of spins or orbitals brings, so the crystal may be unstable against one.", "The hull is built from a list of measured and predicted phases of these elements, in the same method. Most of those were relaxed by a learned potential and then loosely by DFT, which in a few left the potential's cell as it was.", "In our tests the cohesive energies of 22 transition metals missed by 0.4 eV per atom on average, and a compound carries its elements' errors in proportion.", "The formation energy leaves out zero-point energy, which matters with so much hydrogen.", "A label such as O1 counts that element's sites, in the structure's order.", "Our list of phases has no other structure of this formula, so none was compared.", "In our tests on thirteen oxides of pentavalent V, the gap in r²SCAN was from 13% narrower than the measured one to 30% wider, and more often wider."], "structure": {"cell": {"a": 5.607, "b": 5.866, "c": 6.99, "alpha": 108.07, "beta": 97.66, "gamma": 108.79}, "sites": [["Ca", "2i", 0.3481, 0.7022, 0.2345], ["Mg", "1a", 0, 0, 0], ["V", "2i", 0.3282, 0.6638, 0.7557], ["O", "2i", 0.0743, 0.6601, 0.8726], ["O", "2i", 0.078, 0.9534, 0.2744], ["O", "2i", 0.2826, 0.3513, 0.6128], ["O", "2i", 0.3623, 0.8456, 0.6086], ["O", "2i", 0.3942, 0.2387, 0.05], ["H", "2i", 0.0729, 0.1558, 0.6911], ["H", "2i", 0.1632, 0.118, 0.4014]], "relaxed_in": "r²SCAN", "before_relaxation": {"source": "a calculated one from the Open Quantum Materials Database", "space_group": "P-1", "cell": {"a": 5.548, "b": 5.806, "c": 6.895, "alpha": 107.86, "beta": 97.72, "gamma": 108.52}, "sites": [["Ca", "2i", 0.3479, 0.6979, 0.23], ["Mg", "1a", 0, 0, 0], ["V", "2i", 0.3256, 0.6655, 0.7514], ["O", "2i", 0.067, 0.6576, 0.8715], ["O", "2i", 0.0758, 0.9483, 0.2732], ["O", "2i", 0.282, 0.3486, 0.6025], ["O", "2i", 0.3574, 0.8542, 0.604], ["O", "2i", 0.3936, 0.2403, 0.048], ["H", "2i", 0.0756, 0.162, 0.6878], ["H", "2i", 0.1636, 0.1186, 0.4021]]}}, "values": {"formation_energy_eV_per_atom": -2.423, "energy_above_hull_meV_per_atom": 0, "cohesive_energy_eV_per_atom": 5.21, "band_gap_eV": 4.1, "gap_is_direct": false, "least_direct_gap_eV": 4.25, "density_g_per_cm3": 3.08, "volume_Å3_per_atom": 10.52, "magnetic_order": "none", "dimensions_of_bonding": 3, "is_polar": false, "nearest_neighbours_Å": {"O–H": 0.99, "V–O": 1.68, "Mg–O": 2.03, "Ca–O": 2.36}, "neighbours": {"Ca": "8 O at 2.36 to 2.74 Å", "Mg": "6 O (2 at 2.03, 2 at 2.11 and 2 at 2.12 Å) [MgO₆ octahedron, angles 85 to 95°]", "V": "4 O at 1.68 to 1.73 Å [VO₄ tetrahedron, angles 102 to 113°]", "O1 and O5": "1 V at 1.72 to 1.73 Å, 1 Mg at 2.11 to 2.12 Å and 2 Ca at 2.45 to 2.74 Å", "O2": "2 H at 0.99 and 1.00 Å (105° apart), 1 Mg at 2.03 Å and 1 Ca at 2.42 Å", "O3": "1 H at 1.55 Å (bonded to another atom), 1 V at 1.71 Å and 1 Ca at 2.36 Å", "O4": "1 V at 1.68 Å and 2 Ca at 2.41 and 2.47 Å", "H1 and H2": "1 O at 0.99 to 1.00 Å, facing 1 O at 1.55 to 1.64 Å (O–H···O 169 to 173°)"}, "shortest_distances_of_other_pairs_Å": {"Ca–V": 3.24, "Mg–V": 3.36, "Ca–Mg": 3.56, "Ca–Ca": 3.91, "V–V": 3.99}, "lowest_mixture_of_other_formulas": [{"formula": "Mg2VO4(OH)·3H2O", "space_group": "P2_1/c", "share_of_atoms": 0.474, "formation_energy_eV_per_atom": -1.816, "structure_is_by_analogy": true}, {"formula": "Ca5V3O12(OH)", "space_group": "P6_3", "share_of_atoms": 0.289, "formation_energy_eV_per_atom": -3.007, "structure_is_by_analogy": true}, {"formula": "Ca2V2O7", "space_group": "P-1", "share_of_atoms": 0.217, "formation_energy_eV_per_atom": -3.016, "structure_is_from": "the Materials Project"}, {"formula": "H2O", "space_group": "Cmc2_1", "share_of_atoms": 0.02, "formation_energy_eV_per_atom": -1.045, "structure_is_from": "the Materials Project"}], "energy_above_that_mixture_meV_per_atom": -17}, "notes_on_the_results": {"notes": ["Through its 8 O, Ca shares edges with 3 Ca, 2 Mg and 2 V, and corners with 1 Mg and 3 V. Through its 6 O, Mg shares edges with 4 Ca, and corners with 2 Ca and 4 V. Through its 4 O, V shares edges with 2 Ca, and corners with 3 Ca and 2 Mg.", "The formation energy is relative to fcc Ca, hcp Mg, bcc V, O₂ molecules and H₂ molecules.", "No moments survive from a start with parallel spins.", "The band gap is indirect, from the zone-boundary point k = (0, 0.5, −0.5) to Γ. The least direct gap lies at Γ. Here k is in the reciprocal axes of the conventional cell."]}, "run_times": {"relaxation_and_ground_state": ["The learned potential PET-OMat, first guess at the structure, which DFT may not use (19 atoms): 16 s on 4 vCPUs (AMD EPYC).", "r²SCAN single point, 2 runs (19 atoms): 5 s (48 k-points, spin-polarised) and 15 s (210 k-points) on 16 vCPUs.", "r²SCAN relaxation (19 atoms, 48 k-points, 8 steps): 12 s on 16 vCPUs (Intel Xeon).", "r²SCAN single point with band energies, 2 runs (19 atoms, 48 k-points): 6 s (bands at 44 k-points) and 12 s (bands at 184 k-points) on 16 vCPUs.", "Together these used 14 vCPU-minutes."]}}